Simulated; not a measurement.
{"formula": "BiFeO4", "space_group": "I4_1/a", "property": "orbital make-up of the electronic states", "method": {"name": "r²SCAN+U (U = 2.5 eV on Fe), with Löwdin's projections of the states", "program": "our DFT code", "known_error": "In our tests on eleven compounds of Cr to Ni, VASP's U, which acts on other orbitals than our DFT code's, gave the d states 1 to 9 points more of the valence edge, in one made the lowest empty state another band's, and moved the d states' centre up by up to 0.4 eV and the anion's p down by up to 0.6 in the five where those were compared, while another choice of orbitals often changes a share by 10 to 60% of itself."}, "notes": ["Our DFT code projects the states on free atoms' orbitals, made orthogonal by Löwdin's method, and our own script averages over energy, so counts and shares are approximate.", "A shell's centre is the mean energy of the middle 80% of its filled states, over all its element's atoms, and its marks are the means around their 10% and 90% points. Its count includes its share of the bonds, so a formally empty shell has one too.", "What a shell has below the lowest energy that is counted, as in the 2s bands of N, O and F, is left out, so its count can be short.", "Energies are from the valence-band top, and states are counted down to −12 eV, or −17 for Bi 6s. A shell may have gaps between its marks, so its centre is a mean and needn't be a level. Weight in a distant band can pull a mark far out, and the centre too.", "The U lowers the filled states of the shell that it acts on and raises the empty ones, so these figures depend on its size.", "The shares of the highest filled and the lowest empty state are means over any states that are degenerate with them. Those within 0.3 eV can differ, since a flatter band nearby can outweigh that state.", "The rest of the states lies in shells that aren't named, such as most elements' outer s, or in no orbital, as between the atoms. Most metals' empty p shells aren't projected on, so their neighbours' counts and shares take in part of that weight.", "These states are calculated without spin–orbit coupling, which would split Bi 6p.", "The remaining notes are on the crystal's structure and ground state.", "In our tests on oxides, the gap in r²SCAN with a U missed measured ones by 0.5 eV on average, and was about as often too wide as too narrow.", "r²SCAN+U can choose the wrong magnetic order, or give one to a crystal that really has none."], "caution": "The crystal's structure or ground state is in some doubt; see the notes after the results.", "structure": {"origin_choice": 2, "cell": {"a": 5.026, "c": 10.91}, "sites": [["Bi", "4a", 0, 0.25, 0.125], ["Fe", "4b", 0, 0.25, 0.625], ["O", "16f", 0.2024, 0.014, 0.2911]], "relaxed_in": "r²SCAN+U (U = 2.5 eV on Fe)", "starting_structure": "a calculated one from the Alexandria database"}, "values": {"filled_shells": {"Bi 6s": {"electrons_per_atom": 1.1, "centre_eV": -9.06, "lower_mark_eV": -9.9, "upper_mark_eV": -5.9}, "Bi 6p": {"electrons_per_atom": 1.1, "centre_eV": -4.24, "lower_mark_eV": -6.1, "upper_mark_eV": -2.1}, "Fe 3d": {"electrons_per_atom": 5.7, "centre_eV": -5.19, "lower_mark_eV": -6.4, "upper_mark_eV": -1.3}, "O 2p": {"electrons_per_atom": 5.0, "centre_eV": -2.33, "lower_mark_eV": -5.6, "upper_mark_eV": -0.5}}, "shares_within_0.3_eV_of_the_valence_band_top_percent": {"O 2p": 83, "Fe 3d": 14, "Bi 6s": 1, "the rest": 2}, "shares_within_0.3_eV_of_the_conduction_band_bottom_percent": {"O 2p": 60, "Bi 6s": 19, "Fe 3d": 4, "the rest": 16}, "shares_of_the_highest_filled_state_percent": {"O 2p": 81, "Fe 3d": 16, "Bi 6p": 1, "the rest": 2}, "shares_of_the_lowest_empty_state_percent": {"O 2p": 58, "Bi 6s": 21, "Fe 3d": 1, "the rest": 21}}, "ground_state": {"method": "r²SCAN+U", "program": "our DFT code", "energy_above_hull_meV_per_atom": 126, "magnetic_order": "antiferromagnetic"}, "notes_on_the_results": {"notes": ["The remaining notes are on the crystal's structure and ground state.", "Another structure of this formula, one built by analogy with a form of FeSbO₄, in space group Cmmm, lies 85 meV per atom below the crystal.", "The electrons with a U may settle in several states, and this is the lowest that a search found in this cell."]}, "run_times": {"this_property": ["Our DFT code, r²SCAN+U single point with density of states (12 atoms, 7×7×7 k-mesh, 12×12×12 k-mesh for the density of states, spin-polarised): 62 s on 16 vCPUs (AMD EPYC)."]}}